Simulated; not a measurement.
{"subject": "Diffusion of Cu in place of Al, with one Al vacancy, along the coincidence interface of IrAl(110) with O-terminated α-quartz SiO2(0001)", "series": ["Vacancies, alone or with a guest, diffusing along the coincidence interface of IrAl(110) with O-terminated α-quartz SiO2(0001), in which the moving element changes", "Diffusion of Cu in place of Al, with one Al vacancy, along interfaces of IrAl (CsCl type), in which the liner or cap changes"], "method": "Plane-wave PAW r²SCAN, at a cutoff of 570 eV, with no spin–orbit coupling, zero-point energy, tunnelling or entropy. The periodic cell has 228 sites and one defect, 8.5 Å from its images. Its size is fixed, as are the atoms at its second interface, 12.9 Å away through the IrAl and 11.5 Å on the other side. The perfect crystal's cell has 128 sites, and meshes that are about as dense. The perfect crystal's lowest form was also relaxed in r²SCAN in a cell of 432 sites. That changes its lowest energy by -0.23 eV in r²SCAN, and the segregation energies count from there. PBEsol and RPBE take r²SCAN's change. The perfect crystal's barriers are still the smaller cell's. A learned potential proposed the defect's forms and the hops between them, some of several atoms at once, from 4.5 Å into the IrAl, where heights are negative, to 1.0 Å beyond the interface. The guest wasn't tried on the sites of the SiO2 or inside that, where it may lie lower. An optimiser of ours then relaxed on r²SCAN's forces the forms that might be lowest, and the forms and saddles of the lowest routes, aiming at 0.03 eV/Å, on 3 k-points and with a Gaussian smearing of 0.25 eV. Those runs had no spin. It passed by those of the host's hops that the potential, corrected by the case's DFT results, put about 0.3 eV or more under their route's top. For some lesser hop it found only a path that stays under the route's top, and no saddle. Hops in which atoms pass from site to site in a ring round the cell, or that take an antisite about half its width from the rest of the defect, were left out. Each relaxed hop was traced from end to end, in steps that move no atom by more than about 1 Å, so a short one may have no points but its ends and its top. No frequencies were calculated. Each energy is a single point on 19 k-points, with a search for lower electronic states, extrapolated from a smearing of 0.15 eV. There the program solves a few k-points and interpolates to the rest, and the search's trials take a coarser mesh. The other methods are such single points on r²SCAN's deciding structures, on 19 k-points, scaled to their own volume of IrAl: PBEsol (510 eV, lengths × 0.9984) and RPBE (510 eV, lengths × 1.0128). Lengths, charges and moments are r²SCAN's. A route is a chain of hops that carries Cu on without end, at least partly along the named direction, and its migration barrier is its highest point over that defect's lowest form. A guest and its vacancy or extra atom travel together, within about half the cell's width, so routes on which they part are left out. Of the host's atoms only Al was sent from site to site, so forms and routes with antisites weren't sought, though any that turned up count. They could raise or lower the barrier. Each migration barrier counts from the lowest state in its own cell, so where the interface binds the mover it can have a higher one than the crystal and still carry more.", "known_errors": "In random cases without a gap, a second search, twice as hard and on another potential, changed the easiest direction's value by 0.03 eV on average (2% of the mean value), and by over 0.1 eV in 4 of 32, and the other direction's by 0.02 eV on average (1% of the mean value), and by over 0.1 eV in 3 of 32. In tests, mostly of metals' grain boundaries, a new search in a cell of about twice the area changed the easiest direction's value by 0.15 eV on average (8% of the mean value), and by over 0.1 eV in 7 of 12, and the other direction's by 0.13 eV on average (6% of the mean value), and by over 0.1 eV in 3 of 11. One ordered boundary or interface at 0 K isn't a real one, which is more disordered and has many routes. Perfect IrAl is barely stable against vacancies, and in r²SCAN slightly unstable. ", "lab_check": "This sort missed its lab check, of activation energies along wires' interfaces. Differences between liners or caps were off by 0.39 eV, or 128% of their measured size. Real liners and caps are often amorphous, and ours are crystals.", "clean_interface": {"method": "r²SCAN", "surface_cells_of_wire_and_partner": [10, 6], "angle_between_their_shortest_lattice_vectors_deg": 0.0, "wire_strain_percent": 0, "partner_principal_strains_percent": [1.4, -0.6], "wire_thickness_A": 12.9, "partner_thickness_A": 11.5, "wire_atoms_in_a_full_layer": 20, "wire_atoms_added_at_the_interface": 6, "wires_outer_layers": [{"atoms": 6, "spacing_from_the_partners_first_layer_A": 0.51}, {"atoms": 20, "spacing_from_the_partners_first_layer_A": 2.4}], "pairs_across_the_interface": {"Al-O": {"shortest_A": 1.7, "within_2.24_A": {"pairs_per_nm2": 14.2, "mean_A": 1.84}}, "Al-Si": {"shortest_A": 3.0}, "Ir-O": {"shortest_A": 3.05}, "Ir-Si": {"shortest_A": 4.02}}, "work_of_parting_one_layer_within_the_wire_J_m2": 3.75, "partner": "Every layer of it has distorted, by 0.19 to 1.0 Å.", "found_by": "learned potentials' searches over translations and the number of the wire's formula units, with the lowest forms relaxed in r²SCAN. The orientation and termination were chosen, and the interface was kept sharp.", "antisites": "The clean interface already has Ir on sites of the crystal's Al (1.3 to 1.4 Å from the plane). Sites here are named by their atoms in the clean cell. So a guest or vacancy in such an atom's place is really on the other sublattice, and its binding includes that antisite's removal, while the other element in its place restores the crystal's order."}, "doubts": ["Some of these results are doubtful; see the notes after them."], "in_the_perfect_crystal": [{"defect": "Cu in place of Al, with one Al vacancy", "searched": {"PET-MAD": {"starts": 20, "forms": 5, "paths": 5}, "r²SCAN": {"forms": 5, "paths": 2}}, "forms": [{"form": "A", "Cu": {"neighbours_A": {"Ir": [2.62, 2.62, 2.62, 2.62, 2.62, 2.62, 2.62, 2.62], "Al": [2.95, 2.95, 2.95, 2.96, 2.97, 2.97]}, "next_atom_beyond_those_A": 4.23, "Voronoi_volume_A3": 13.6, "from_the_nearest_Al_site_A": 0.0, "Bader_charge_e": 0.28}, "emptiest_Al_site_before_it_was_emptied": {"neighbours_A": {"Ir": [2.59, 2.59, 2.59, 2.59, 2.59, 2.59, 2.59, 2.59], "Al": [2.99, 2.99, 2.99, 2.99, 2.99, 2.99]}, "next_atom_beyond_those_A": 4.23, "Voronoi_volume_A3": 13.4}, "nearest_atom_to_that_site_now_A": 2.59, "Cu_to_that_A": 6.69, "over_the_lowest_form_eV": {"r²SCAN": 0.0}}, {"form": "B", "Cu": {"neighbours_A": {"Ir": [2.61, 2.61, 2.62, 2.62, 2.62, 2.62, 2.63, 2.63], "Al": [2.93, 2.93, 2.95, 2.95, 2.96, 2.96]}, "next_atom_beyond_those_A": 4.21, "Voronoi_volume_A3": 13.6, "from_the_nearest_Al_site_A": 0.01, "Bader_charge_e": 0.28}, "emptiest_Al_site_before_it_was_emptied": {"neighbours_A": {"Ir": [2.59, 2.59, 2.59, 2.59, 2.59, 2.59, 2.59, 2.59], "Al": [2.99, 2.99, 2.99, 2.99, 2.99, 2.99]}, "next_atom_beyond_those_A": 4.23, "Voronoi_volume_A3": 13.4}, "nearest_atom_to_that_site_now_A": 2.58, "Cu_to_that_A": 4.22, "over_the_lowest_form_eV": {"r²SCAN": 0.07}}, {"form": "C", "Cu": {"neighbours_A": {"Ir": [2.61, 2.61, 2.61, 2.61, 2.61, 2.61, 2.61, 2.61], "Al": [2.95, 2.95, 2.95, 2.95, 3.02, 3.02]}, "next_atom_beyond_those_A": 4.22, "Voronoi_volume_A3": 13.5, "from_the_nearest_Al_site_A": 0.0, "Bader_charge_e": 0.29}, "emptiest_Al_site_before_it_was_emptied": {"neighbours_A": {"Ir": [2.59, 2.59, 2.59, 2.59, 2.59, 2.59, 2.59, 2.59], "Al": [2.99, 2.99, 2.99, 2.99, 2.99, 2.99]}, "next_atom_beyond_those_A": 4.23, "Voronoi_volume_A3": 13.4}, "nearest_atom_to_that_site_now_A": 2.59, "Cu_to_that_A": 5.99, "over_the_lowest_form_eV": {"r²SCAN": 0.09}}, {"form": "D", "Cu": {"neighbours_A": {"Ir": [2.59, 2.59, 2.59, 2.59, 2.64, 2.64, 2.64, 2.64], "Al": [2.94, 2.94, 2.94, 2.94, 3.0]}, "next_atom_beyond_those_A": 4.15, "Voronoi_volume_A3": 13.8, "from_the_nearest_Al_site_A": 0.04, "Bader_charge_e": 0.27}, "emptiest_Al_site_before_it_was_emptied": {"neighbours_A": {"Ir": [2.59, 2.59, 2.59, 2.59, 2.59, 2.59, 2.59, 2.59], "Al": [2.99, 2.99, 2.99, 2.99, 2.99, 2.99]}, "next_atom_beyond_those_A": 4.23, "Voronoi_volume_A3": 13.4}, "nearest_atom_to_that_site_now_A": 2.59, "Cu_to_that_A": 2.96, "over_the_lowest_form_eV": {"r²SCAN": 0.3}}], "main_hops": [{"hop": 1, "between_forms": ["D", "D"], "atoms_that_move_A": [["Cu", 2.92]], "Cu_at_the_top": {"neighbours_A": {"Ir": [2.33, 2.33, 2.33, 2.33]}, "next_atom_beyond_those_A": 3.28, "Voronoi_volume_A3": 17.4, "Bader_charge_e": 0.21}, "top_over_its_two_ends_eV": {"r²SCAN": [2.12, 2.12]}, "top_over_the_lowest_form_eV": {"r²SCAN": 2.42}}, {"hop": 2, "between_forms": ["B", "D"], "atoms_that_move_A": [["Al", 2.86]], "Al_at_the_top": {"neighbours_A": {"Ir": [2.3, 2.3, 2.32, 2.32]}, "next_atom_beyond_those_A": 3.22, "Voronoi_volume_A3": 17.3, "Bader_charge_e": 2.18}, "top_over_its_two_ends_eV": {"r²SCAN": [2.54, 2.32]}, "top_over_the_lowest_form_eV": {"r²SCAN": 2.61}}], "lowest_route_in_any_direction": {"hops_in_a_repeat": 5, "repeat_A": 2.99, "highest_hop": 2, "migration_barrier_eV": {"r²SCAN": 2.61, "PBEsol": 2.56, "RPBE": 2.3}}}], "at_the_interface": [{"defect": "Cu in place of Al, with one Al vacancy", "searched": {"PET-MAD": {"starts": 292, "forms": 306, "paths": 359}, "r²SCAN": {"forms": 47, "paths": 29, "further_tops_looked_at": 13}}, "forms": [{"form": "A", "Cu": {"height_A": -1.48, "neighbours_A": {"Ir": [2.58, 2.61, 2.61, 2.68, 2.7, 2.7], "Al": [2.61, 2.75, 3.01, 3.03, 3.14]}, "next_atom_beyond_those_A": 3.29, "Voronoi_volume_A3": 16.6, "from_the_nearest_Al_site_A": 0.14, "Bader_charge_e": 0.14, "moment_muB": -0.0}, "emptiest_Al_site_before_it_was_emptied": {"height_A": -3.76, "neighbours_A": {"Ir": [2.5, 2.56, 2.56, 2.57, 2.58, 2.59, 2.6, 2.6]}, "next_atom_beyond_those_A": 2.93, "Voronoi_volume_A3": 13.3}, "nearest_atom_to_that_site_now_A": 2.29, "Cu_to_that_A": 4.25, "over_the_lowest_form_eV": {"r²SCAN": 0.0}}, {"form": "B", "Cu": {"height_A": -1.45, "neighbours_A": {"Ir": [2.5, 2.58, 2.58, 2.61, 2.66, 2.75], "Al": [2.67, 2.91, 3.01, 3.06]}, "next_atom_beyond_those_A": 3.43, "Voronoi_volume_A3": 17.0, "from_the_nearest_Al_site_A": 0.15, "Bader_charge_e": 0.15, "moment_muB": -0.0}, "emptiest_Al_site_before_it_was_emptied": {"height_A": -3.76, "neighbours_A": {"Ir": [2.5, 2.56, 2.56, 2.57, 2.58, 2.59, 2.6, 2.6]}, "next_atom_beyond_those_A": 2.93, "Voronoi_volume_A3": 13.3}, "nearest_atom_to_that_site_now_A": 2.23, "Cu_to_that_A": 3.18, "over_the_lowest_form_eV": {"r²SCAN": 0.03}}, {"form": "C", "Cu": {"height_A": -1.46, "neighbours_A": {"Ir": [2.55, 2.58, 2.62, 2.65, 2.68, 2.75], "Al": [2.62, 2.9, 3.01, 3.03, 3.18]}, "next_atom_beyond_those_A": 3.41, "Voronoi_volume_A3": 17.1, "from_the_nearest_Al_site_A": 0.15, "Bader_charge_e": 0.15}, "emptiest_Al_site_before_it_was_emptied": {"height_A": -3.73, "neighbours_A": {"Ir": [2.52, 2.54, 2.58, 2.58, 2.59, 2.6, 2.6, 2.61]}, "next_atom_beyond_those_A": 2.93, "Voronoi_volume_A3": 13.4}, "nearest_atom_to_that_site_now_A": 2.36, "Cu_to_that_A": 4.23, "over_the_lowest_form_eV": {"r²SCAN": 0.08}}, {"form": "D", "Cu": {"height_A": -3.67, "neighbours_A": {"Ir": [2.53, 2.58, 2.6, 2.6, 2.61, 2.62, 2.64, 2.66, 3.04], "Al": [2.91, 2.92, 2.94, 3.05]}, "next_atom_beyond_those_A": 3.54, "Voronoi_volume_A3": 13.7, "from_the_nearest_Al_site_A": 0.02, "Bader_charge_e": 0.32, "moment_muB": -0.0}, "emptiest_Al_site_before_it_was_emptied": {"height_A": -1.58, "neighbours_A": {"Ir": [2.55, 2.57, 2.58, 2.63, 2.63, 2.7], "Al": [2.91, 2.91, 3.0, 3.0, 3.15]}, "next_atom_beyond_those_A": 3.5, "Voronoi_volume_A3": 17.2}, "nearest_atom_to_that_site_now_A": 2.52, "Cu_to_that_A": 4.27, "over_the_lowest_form_eV": {"r²SCAN": 1.04}}, {"form": "E", "Cu": {"height_A": -1.69, "neighbours_A": {"Al": [2.37, 2.75, 2.92], "Ir": [2.48, 2.5, 2.51, 2.6, 2.64, 2.68], "O": [2.9]}, "next_atom_beyond_those_A": 3.65, "Voronoi_volume_A3": 14.8, "from_the_nearest_Al_site_A": 0.85, "Bader_charge_e": -0.08}, "emptiest_Al_site_before_it_was_emptied": {"height_A": -3.67, "neighbours_A": {"Ir": [2.48, 2.56, 2.56, 2.59, 2.59, 2.61, 2.62, 2.64, 3.2], "Al": [2.95, 2.97, 2.99, 3.02]}, "next_atom_beyond_those_A": 3.59, "Voronoi_volume_A3": 13.6}, "nearest_atom_to_that_site_now_A": 2.43, "Cu_to_that_A": 2.84, "host_atoms_well_off_their_sites": 1, "over_the_lowest_form_eV": {"r²SCAN": 2.21}}], "main_hops": [{"hop": 1, "between_forms": ["one that isn't listed", "one that isn't listed"], "atoms_that_move_A": [["Cu", 2.87], ["Al", 2.03]], "Cu_at_the_top": {"height_A": -2.15, "neighbours_A": {"Al": [2.32, 2.8], "Ir": [2.35, 2.39, 2.44, 2.57]}, "next_atom_beyond_those_A": 2.96, "Voronoi_volume_A3": 16.4, "Bader_charge_e": -0.11}, "top_over_the_lowest_form_eV": {"r²SCAN": 3.11}}, {"hop": 2, "between_forms": ["one that isn't listed", "one that isn't listed"], "atoms_that_move_A": [["Al", 2.92], ["Al", 2.86]], "Al_at_the_top": {"height_A": -4.67, "neighbours_A": {"Ir": [2.29, 2.31, 2.34, 2.36]}, "next_atom_beyond_those_A": 3.17, "Voronoi_volume_A3": 17.3, "Bader_charge_e": 2.18, "moment_muB": 0.0}, "top_over_the_lowest_form_eV": {"r²SCAN": 3.14}}, {"hop": 3, "between_forms": ["D", "E"], "atoms_that_move_A": [["Cu", 2.85], ["Al", 1.76]], "Cu_at_the_top": {"height_A": -2.27, "neighbours_A": {"Ir": [2.35, 2.35, 2.38, 2.47], "Al": [2.4, 2.8]}, "next_atom_beyond_those_A": 3.25, "Voronoi_volume_A3": 15.9, "Bader_charge_e": -0.14}, "top_over_its_two_ends_eV": {"r²SCAN": [2.18, 1.02]}, "top_over_the_lowest_form_eV": {"r²SCAN": 3.23}}, {"hop": 4, "between_forms": ["one that isn't listed", "one that isn't listed"], "atoms_that_move_A": [["Cu", 2.8], ["Al", 2.04]], "Cu_at_the_top": {"height_A": -1.45, "neighbours_A": {"Al": [2.35, 2.83], "Ir": [2.44, 2.44, 2.46], "O": [2.69]}, "next_atom_beyond_those_A": 3.16, "Voronoi_volume_A3": 18.1, "Bader_charge_e": -0.0}, "top_over_the_lowest_form_eV": {"r²SCAN": 3.24}}], "lowest_route_along_[001]": {"hops_in_a_repeat": 44, "repeat_A": {"[001]": 14.97, "[1-10]": 8.47}, "highest_hop": 4, "migration_barrier_eV": {"r²SCAN": 3.24, "PBEsol": 3.45, "RPBE": 3.02}}, "lowest_route_along_[1-10]": {"hops_in_a_repeat": 44, "repeat_A": {"[001]": 14.97, "[1-10]": 8.47}, "highest_hop": 4, "migration_barrier_eV": {"r²SCAN": 3.24, "PBEsol": 3.45, "RPBE": 3.02}}}], "result": {"in the perfect crystal": {"migration_barrier_eV": {"r²SCAN": 2.61, "PBEsol": 2.56, "RPBE": 2.3}}, "along [001]": {"migration_barrier_eV": {"r²SCAN": 3.24, "PBEsol": 3.45, "RPBE": 3.02}}, "along [1-10]": {"migration_barrier_eV": {"r²SCAN": 3.24, "PBEsol": 3.45, "RPBE": 3.02}}, "segregation_energy_eV_negative_if_bound": {"r²SCAN": 2.6, "PBEsol": 2.32, "RPBE": 2.16}, "easiest_top_over_the_lowest_state_in_the_perfect_crystal_eV": {"r²SCAN": 5.84, "PBEsol": 5.77, "RPBE": 5.18}, "easiest_direction_less_the_perfect_crystal_eV": {"r²SCAN": 0.62, "PBEsol": 0.89, "RPBE": 0.71}, "agreement": "The methods agree on the sign. In r²SCAN, PBEsol and RPBE the migration barrier is higher along the interface. They span 0.27 eV, or 30% of the largest.", "with_the_segregation_energy_counted": {"about": "That difference plus the segregation energy is the change in the activation energy of the flux that this defect carries, while it's dilute and in equilibrium with the perfect crystal. A strongly bound one soon fills its sites, and then gains less. Another defect may carry more.", "easiest_direction_less_the_perfect_crystal_eV": {"r²SCAN": 3.22, "PBEsol": 3.22, "RPBE": 2.88}, "agreement": "The methods agree on the sign. In r²SCAN, PBEsol and RPBE that flux has a higher activation energy along the interface. They span 0.34 eV, or 11% of the largest."}, "log10_rates": {"about": "The common logarithm of (kT/h) exp(−E/kT), per second, with that migration barrier as E. The prefactor is assumed, and entropies and correlation are left out, so it may be off by a few powers of ten. It's for a defect that is already there.", "at_100_C": {"easiest direction": {"r²SCAN": -30.9, "PBEsol": -33.7, "RPBE": -27.9, "spread": 5.8}, "perfect crystal": {"r²SCAN": -22.4, "PBEsol": -21.7, "RPBE": -18.2, "spread": 4.2}}, "at_400_C": {"easiest direction": {"r²SCAN": -11.1, "PBEsol": -12.7, "RPBE": -9.5, "spread": 3.2}, "perfect crystal": {"r²SCAN": -6.4, "PBEsol": -6.0, "RPBE": -4.1, "spread": 2.3}}}}, "structures": {"of": "Cu in place of Al, with one Al vacancy, at the interface, relaxed in r²SCAN", "cell_A": [[0.0, 8.4671, 0.0], [-14.9678, 0.0, 0.0], [-0.5509, -0.9643, 24.3807]], "interface_at_z_A": 12.19, "symbols": "Ir Ir Ir Ir Ir Ir Ir Ir Ir Ir Si Si Si Si Si Si O O O O O O O O O O O O Al Al Al Al Al Al Al Al Al Al Ir Ir Ir Ir Ir Ir Ir Ir Ir Ir Ir Ir Ir Ir Ir Ir Ir Ir Ir Ir Ir Ir Ir Ir Ir Ir Ir Ir Ir Ir Ir Ir Ir Ir Ir Ir Ir Ir Ir Ir Ir Ir Ir Ir Ir Ir Ir Ir Ir Ir O O O O O O O O O O O O Si Si Si Si Si Si O O O O O O O O O O O O Si Si Si Si Si Si O O O O O O O O O O O O Si Si Si Si Si Si O O O O O O O O O O O O Si Si Si Si Si Si O O O O O O O O O O O O Ir Ir Ir Al Al Al Al Al Al Al Al Al Al Al Al Al Al Al Al Al Al Al Al Al Al Al Al Al Al Al Al Al Al Al Al Al Al Al Al Al Al Al Al Al Al Al Al Al Al Al Al Al Al Al Cu", "lowest_form_A": [[3.05, -0.23, 0.2], [3.31, -4.6, 0.14], [6.31, -0.38, 0.15], [6.32, -4.42, 0.19], [9.28, -0.2, 0.21], [9.23, -4.55, 0.22], [12.12, -0.31, 0.22], [12.22, -4.42, 0.24], [0.27, -0.23, 0.21], [0.08, -4.5, 0.21], [0.24, -2.73, 21.72], [5.24, -2.66, 21.55], [10.26, -2.48, 21.78], [2.75, -6.89, 21.5], [7.68, -6.74, 21.75], [12.79, -6.76, 21.79], [1.25, -2.55, 22.99], [6.49, -2.48, 22.59], [11.62, -2.32, 22.66], [3.7, -6.8, 22.83], [9.06, -6.65, 22.62], [14.03, -6.82, 22.89], [3.99, -3.16, 22.41], [9.15, -2.93, 22.92], [13.97, -3.56, 22.31], [6.5, -6.99, 22.83], [11.67, -7.21, 22.92], [1.38, -7.52, 21.98], [4.18, -7.83, 24.22], [4.09, -3.41, 24.14], [7.1, -7.71, 24.37], [7.38, -3.42, 23.81], [10.08, -7.59, 23.8], [10.66, -2.52, 0.08], [13.04, -7.75, 24.34], [12.87, -3.31, 23.64], [0.79, -7.56, 23.6], [1.73, -2.67, 0.03], [3.22, -6.8, 2.18], [3.21, -2.57, 2.17], [6.19, -6.8, 2.15], [6.18, -2.56, 2.19], [9.18, -6.78, 2.21], [9.18, -2.56, 2.2], [12.18, -6.79, 2.19], [12.2, -2.53, 2.24], [0.2, -6.76, 2.2], [0.23, -2.56, 2.2], [3.21, -4.67, 4.28], [3.21, -0.45, 4.29], [6.19, -4.7, 4.28], [6.18, -0.43, 4.28], [9.18, -4.67, 4.3], [9.18, -0.45, 4.31], [12.18, -4.67, 4.31], [12.19, -0.44, 4.32], [0.23, -4.67, 4.31], [0.21, -0.43, 4.31], [3.2, -2.56, 6.38], [3.22, -6.79, 6.36], [6.2, -2.58, 6.37], [6.17, -6.79, 6.34], [9.19, -2.56, 6.38], [9.19, -6.8, 6.36], [12.19, -2.56, 6.37], [12.19, -6.78, 6.37], [0.21, -2.54, 6.39], [0.22, -6.79, 6.4], [3.2, -0.43, 8.51], [3.21, -4.66, 8.47], [6.16, -0.44, 8.46], [6.2, -4.66, 8.45], [9.17, -0.44, 8.48], [9.23, -4.68, 8.47], [12.18, -0.42, 8.49], [12.17, -4.65, 8.42], [0.22, -0.43, 8.52], [0.19, -4.64, 8.51], [3.2, -6.72, 10.6], [3.44, -2.59, 10.33], [6.26, -6.77, 10.51], [6.07, -2.52, 10.43], [9.12, -6.79, 10.45], [9.21, -2.65, 10.52], [12.13, -7.01, 10.62], [12.15, -2.36, 10.57], [0.27, -6.76, 10.5], [0.15, -2.57, 10.58], [1.89, -4.14, 12.9], [7.39, -4.2, 12.94], [12.76, -4.78, 13.8], [4.66, -8.47, 12.98], [10.08, -8.45, 13.04], [13.89, -8.14, 13.1], [2.89, -1.74, 13.91], [8.05, -1.57, 13.79], [12.96, -1.96, 13.93], [5.49, -5.82, 13.9], [10.47, -6.0, 14.13], [0.27, -5.95, 13.93], [3.86, -0.56, 14.33], [9.1, -8.96, 14.3], [13.62, -0.6, 14.46], [6.56, -4.7, 14.29], [11.48, -4.99, 14.82], [1.27, -4.78, 14.32], [0.5, -3.53, 15.0], [5.8, -3.4, 14.86], [10.73, -3.59, 15.14], [3.05, -7.77, 14.94], [8.3, -7.69, 14.87], [12.72, -8.04, 15.35], [4.98, -1.0, 15.41], [10.04, -1.08, 15.47], [-0.07, -1.01, 15.39], [7.62, -5.22, 15.4], [12.14, -5.57, 16.17], [2.42, -5.3, 15.35], [0.4, -2.38, 16.13], [5.5, -2.38, 16.08], [10.47, -2.43, 16.23], [2.9, -6.66, 16.1], [8.05, -6.63, 16.07], [12.73, -7.01, 16.59], [1.83, -2.16, 16.84], [6.84, -2.13, 16.93], [11.83, -2.15, 17.05], [4.32, -6.44, 16.84], [9.39, -6.43, 16.95], [14.21, -6.78, 17.14], [4.35, -2.97, 17.05], [9.34, -2.88, 17.29], [14.32, -2.88, 17.27], [6.86, -7.16, 17.03], [11.73, -7.54, 17.73], [1.83, -7.15, 17.22], [2.97, -2.71, 17.85], [7.9, -2.72, 17.99], [12.94, -2.65, 18.09], [5.47, -7.0, 17.82], [10.29, -6.96, 18.18], [0.5, -7.0, 18.12], [2.54, -4.11, 18.53], [7.45, -4.17, 18.54], [12.46, -4.0, 18.86], [5.1, -8.44, 18.46], [9.54, -8.2, 18.87], [0.2, -8.33, 19.0], [3.16, -1.62, 19.02], [7.97, -1.75, 19.29], [13.13, -1.51, 19.21], [5.65, -5.97, 19.06], [10.5, -5.76, 19.24], [0.62, -5.76, 19.13], [4.17, -9.0, 19.66], [8.74, -9.0, 20.0], [14.08, -8.96, 20.01], [6.53, -4.8, 19.71], [11.46, -4.68, 19.93], [1.67, -4.69, 19.76], [0.87, -3.48, 20.45], [5.58, -3.69, 20.35], [10.49, -3.59, 20.64], [3.37, -7.77, 20.31], [7.72, -8.01, 20.75], [13.09, -7.83, 20.65], [5.03, -1.22, 20.84], [9.8, -1.09, 21.1], [-0.18, -1.25, 21.23], [7.48, -5.39, 20.89], [12.34, -5.4, 21.1], [2.59, -5.4, 20.87], [13.52, -4.71, 10.85], [1.76, -8.93, 10.79], [10.86, -4.67, 10.85], [4.73, -4.68, 2.14], [4.7, -0.46, 2.08], [7.7, -4.67, 2.18], [7.7, -0.46, 2.18], [10.7, -4.69, 2.2], [10.69, -0.43, 2.23], [13.67, -4.65, 2.23], [13.7, -0.45, 2.15], [1.73, -4.7, 2.1], [1.7, -0.43, 2.22], [4.71, -2.55, 4.26], [4.68, -6.79, 4.23], [7.65, -2.55, 4.28], [7.69, -6.79, 4.25], [10.68, -2.54, 4.26], [10.69, -6.79, 4.27], [13.7, -2.54, 4.28], [13.68, -6.78, 4.26], [1.72, -2.55, 4.28], [1.72, -6.78, 4.26], [4.7, -0.48, 6.45], [4.69, -4.64, 6.45], [7.66, -0.45, 6.43], [7.69, -4.67, 6.42], [10.69, -0.44, 6.45], [10.66, -4.68, 6.41], [13.67, -0.43, 6.46], [13.71, -4.67, 6.42], [1.73, -0.44, 6.45], [1.71, -4.66, 6.44], [4.69, -6.79, 8.54], [7.64, -6.8, 8.41], [7.67, -2.56, 8.52], [10.7, -6.8, 8.52], [10.69, -2.53, 8.48], [13.67, -6.78, 8.54], [13.67, -2.53, 8.53], [1.76, -6.76, 8.48], [1.71, -2.56, 8.53], [4.76, -4.71, 10.58], [4.67, -0.44, 11.06], [10.39, -6.67, 12.56], [7.75, -4.77, 11.14], [10.36, -0.55, 11.25], [13.9, -6.21, 12.86], [13.94, -8.84, 11.34], [1.7, -4.68, 11.07], [2.24, -2.39, 12.45], [4.96, -6.74, 12.57], [7.58, -2.45, 12.41], [12.9, -3.27, 12.79], [7.66, -8.94, 10.71]], "top_of_the_easiest_route_A": [[3.05, -0.23, 0.2], [3.31, -4.6, 0.14], [6.31, -0.38, 0.15], [6.32, -4.42, 0.19], [9.28, -0.2, 0.21], [9.23, -4.55, 0.22], [12.12, -0.31, 0.22], [12.22, -4.42, 0.24], [0.27, -0.23, 0.21], [0.08, -4.5, 0.21], [0.24, -2.73, 21.72], [5.24, -2.66, 21.55], [10.26, -2.48, 21.78], [2.75, -6.89, 21.5], [7.68, -6.74, 21.75], [12.79, -6.76, 21.79], [1.25, -2.55, 22.99], [6.49, -2.48, 22.59], [11.62, -2.32, 22.66], [3.7, -6.8, 22.83], [9.06, -6.65, 22.62], [14.03, -6.82, 22.89], [3.99, -3.16, 22.41], [9.15, -2.93, 22.92], [13.97, -3.56, 22.31], [6.5, -6.99, 22.83], [11.67, -7.21, 22.92], [1.38, -7.52, 21.98], [4.18, -7.83, 24.22], [4.09, -3.41, 24.14], [7.1, -7.71, 24.37], [7.38, -3.42, 23.81], [10.08, -7.59, 23.8], [10.66, -2.52, 0.08], [13.04, -7.75, 24.34], [12.87, -3.31, 23.64], [0.79, -7.56, 23.6], [1.73, -2.67, 0.03], [3.23, -6.8, 2.18], [3.21, -2.57, 2.16], [6.19, -6.8, 2.14], [6.19, -2.55, 2.18], [9.19, -6.78, 2.21], [9.19, -2.56, 2.2], [12.18, -6.79, 2.19], [12.19, -2.53, 2.24], [0.2, -6.75, 2.2], [0.22, -2.56, 2.18], [3.2, -4.67, 4.27], [3.21, -0.46, 4.27], [6.21, -4.7, 4.26], [6.2, -0.43, 4.26], [9.19, -4.68, 4.3], [9.19, -0.44, 4.3], [12.18, -4.66, 4.32], [12.19, -0.44, 4.32], [0.22, -4.67, 4.3], [0.2, -0.42, 4.3], [3.19, -2.55, 6.33], [3.22, -6.8, 6.35], [6.21, -2.58, 6.31], [6.2, -6.8, 6.33], [9.19, -2.55, 6.37], [9.19, -6.81, 6.36], [12.2, -2.56, 6.38], [12.18, -6.78, 6.38], [0.22, -2.54, 6.38], [0.22, -6.79, 6.38], [3.21, -0.45, 8.44], [3.2, -4.66, 8.45], [6.19, -0.46, 8.41], [6.18, -4.68, 8.36], [9.18, -0.45, 8.48], [9.24, -4.67, 8.51], [12.18, -0.42, 8.5], [12.21, -4.66, 8.43], [0.24, -0.43, 8.51], [0.19, -4.64, 8.48], [3.21, -6.65, 10.56], [3.33, -2.62, 10.4], [6.14, -6.93, 10.48], [5.96, -2.24, 10.52], [9.21, -6.82, 10.54], [9.18, -2.61, 10.54], [12.17, -7.0, 10.62], [12.19, -2.36, 10.56], [0.28, -6.73, 10.48], [0.19, -2.54, 10.62], [1.92, -4.12, 12.98], [7.63, -4.15, 13.23], [12.8, -4.73, 13.83], [4.55, -8.29, 13.08], [10.19, -8.51, 13.09], [13.96, -8.13, 13.12], [2.83, -1.67, 13.94], [8.0, -1.44, 13.74], [12.96, -1.93, 13.94], [5.52, -5.72, 13.88], [10.52, -5.99, 14.12], [0.3, -5.94, 14.0], [3.79, -0.48, 14.4], [9.11, -8.92, 14.3], [13.63, -0.57, 14.48], [6.58, -4.67, 14.43], [11.52, -4.95, 14.83], [1.29, -4.76, 14.39], [0.5, -3.5, 15.03], [5.81, -3.34, 14.9], [10.71, -3.59, 15.14], [2.95, -7.75, 15.06], [8.35, -7.62, 14.88], [12.72, -8.01, 15.34], [4.94, -0.96, 15.45], [9.98, -1.09, 15.51], [-0.08, -0.99, 15.44], [7.53, -5.23, 15.59], [12.15, -5.54, 16.19], [2.42, -5.25, 15.45], [0.39, -2.37, 16.17], [5.47, -2.33, 16.12], [10.44, -2.44, 16.25], [2.9, -6.61, 16.2], [8.05, -6.66, 16.14], [12.75, -6.98, 16.6], [1.82, -2.14, 16.88], [6.83, -2.09, 16.97], [11.8, -2.16, 17.06], [4.36, -6.43, 16.86], [9.4, -6.44, 17.0], [14.24, -6.76, 17.14], [4.34, -2.95, 17.08], [9.32, -2.9, 17.31], [14.3, -2.87, 17.3], [6.89, -7.27, 17.08], [11.76, -7.53, 17.74], [1.86, -7.09, 17.35], [2.95, -2.72, 17.88], [7.88, -2.72, 18.02], [12.92, -2.66, 18.1], [5.49, -7.04, 17.85], [10.31, -6.98, 18.21], [0.48, -6.98, 18.17], [2.52, -4.14, 18.52], [7.42, -4.17, 18.54], [12.44, -4.01, 18.86], [5.05, -8.47, 18.45], [9.58, -8.24, 18.88], [0.17, -8.33, 19.01], [3.14, -1.65, 19.07], [7.97, -1.76, 19.32], [13.1, -1.52, 19.23], [5.67, -6.02, 19.09], [10.5, -5.79, 19.28], [0.56, -5.74, 19.2], [4.15, -9.02, 19.68], [8.75, -9.0, 20.0], [14.05, -8.96, 20.02], [6.52, -4.81, 19.72], [11.46, -4.68, 19.95], [1.66, -4.69, 19.77], [0.88, -3.46, 20.44], [5.56, -3.7, 20.36], [10.49, -3.59, 20.64], [3.37, -7.78, 20.31], [7.73, -7.99, 20.73], [13.07, -7.84, 20.65], [5.03, -1.22, 20.85], [9.8, -1.09, 21.12], [-0.2, -1.25, 21.24], [7.48, -5.38, 20.91], [12.36, -5.39, 21.11], [2.59, -5.4, 20.87], [13.6, -4.69, 10.88], [1.84, -8.85, 10.79], [10.97, -4.66, 10.92], [4.73, -4.68, 2.14], [4.71, -0.46, 2.08], [7.71, -4.67, 2.17], [7.71, -0.46, 2.17], [10.7, -4.69, 2.2], [10.69, -0.43, 2.23], [13.67, -4.65, 2.23], [13.7, -0.45, 2.15], [1.73, -4.7, 2.09], [1.69, -0.43, 2.21], [4.73, -2.55, 4.24], [4.7, -6.79, 4.23], [7.69, -2.55, 4.25], [7.7, -6.79, 4.25], [10.67, -2.55, 4.29], [10.69, -6.78, 4.28], [13.7, -2.54, 4.28], [13.67, -6.78, 4.25], [1.7, -2.55, 4.23], [1.72, -6.78, 4.24], [4.72, -0.44, 6.38], [4.69, -4.68, 6.38], [7.69, -0.48, 6.44], [7.73, -4.64, 6.46], [10.7, -0.44, 6.44], [10.65, -4.67, 6.44], [13.68, -0.43, 6.46], [13.7, -4.67, 6.42], [1.71, -0.44, 6.42], [1.71, -4.66, 6.43], [4.71, -6.77, 8.5], [4.77, -2.59, 8.35], [7.7, -6.77, 8.48], [10.67, -6.79, 8.52], [10.66, -2.54, 8.49], [13.69, -6.79, 8.52], [13.68, -2.52, 8.53], [1.74, -6.76, 8.46], [1.68, -2.56, 8.54], [4.43, -0.4, 11.29], [10.61, -6.77, 12.6], [7.68, -8.89, 10.54], [8.73, -4.8, 11.9], [10.45, -0.59, 11.27], [14.02, -6.23, 12.84], [14.04, -8.82, 11.35], [1.72, -4.67, 11.15], [2.08, -2.32, 12.53], [4.9, -6.56, 12.54], [7.57, -2.46, 12.44], [12.96, -3.25, 12.8], [6.7, -4.55, 10.74]]}, "notes_on_the_results": {"doubts": ["For Cu in place of Al, with one Al vacancy, at the interface: its route along [001] passes a form with an atom on another element's site, and such routes weren't sought systematically.", "For Cu in place of Al, with one Al vacancy, at the interface: its route along [1-10] passes a form with an atom on another element's site, and such routes weren't sought systematically."]}, "run_times": ["search for forms and paths on the learned potential PET-MAD (227 atoms): 14,931 s on 16 vCPUs (AMD EPYC).", "r²SCAN relaxations of forms, paths and saddles in the DFT code, 21 runs (227 atoms): 18 to 257 s each on one H100.", "force constants on the learned potential PET-MAD, from which DFT's optimiser starts, 20 runs (227 atoms): 75 to 938 s each on 8 vCPUs (AMD EPYC, Intel Xeon).", "search for forms and paths on the learned potential PET-MAD, 12 runs (127 to 227 atoms): 3 to 3,762 s each on 8 vCPUs (AMD EPYC, Intel Xeon).", "r²SCAN single point, with a search for lower electronic states, in the DFT code, 19 runs (127 to 432 atoms): 40 to 183 s each on one H100.", "PBEsol stresses of the perfect crystal, for its lattice, in the DFT code (2 atoms): 8 s on 16 vCPUs (AMD EPYC).", "PBEsol single point, with a search for lower electronic states, in the DFT code, 7 runs (127 to 228 atoms): 24 to 35 s each on one H100.", "RPBE stresses of the perfect crystal, for its lattice, in the DFT code (2 atoms): 8 s on 16 vCPUs (AMD EPYC).", "RPBE single point, with a search for lower electronic states, in the DFT code, 7 runs (127 to 228 atoms): 29 to 38 s each on one H100.", "r²SCAN relaxations of forms, paths and saddles in the DFT code, 6 runs (127 atoms): 268 to 719 s each on 8 vCPUs (AMD EPYC 9755, Intel Xeon 6975P-C).", "r²SCAN single point, with a search for lower electronic states, in the DFT code (128 atoms): 322 s on 16 vCPUs (AMD EPYC).", "PBEsol single point, with a search for lower electronic states, in the DFT code (128 atoms): 115 s on 16 vCPUs (AMD EPYC).", "RPBE single point, with a search for lower electronic states, in the DFT code (128 atoms): 113 s on 16 vCPUs (AMD EPYC).", "r²SCAN relaxation (127 atoms): 92 s on 8 vCPUs (AMD EPYC).", "r²SCAN relaxation (431 atoms): 28 s on one H100."]}